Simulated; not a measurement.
{"formula": "Co3Sn7", "space_group": "Im-3m", "property": "electric field gradients and quadrupole couplings", "method": {"name": "r²SCAN", "program": "dft", "known_error": "In our tests on 74 crystals, 83 quadrupole couplings of various elements lay typically 10% from the measured ones, and within 25% four times in five, though small ones can be far off."}, "notes": ["The gradients are for atoms at rest. Vzz is the tensor's principal value of largest size. A coupling is the size of eQVzz/h, for the isotope's tabulated quadrupole moment Q (Stone, IAEA, INDC(NDS)-0833, 2021). A site's number counts its element's sites in the structure's order.", "Spin–orbit coupling is left out, which can move the gradients at and beside Sn. In our tests it moved some heavy elements' by next to nothing, and Bi's in Bi₂Se₃ by over half.", "The remaining notes are on the crystal's structure and ground state.", "r²SCAN puts the magnetic metals Cr, Fe and Co too low in energy beside many of their compounds, so one that has been made can seem unstable, most of all where that element is among its competing phases. r²SCAN puts grey tin, the reference for Sn, about 0.1 eV per atom too far below white tin, the metal (against the real difference in Mehl et al., arXiv:2010.07168). So a metal's formation energy can be about 0.1 eV too high for each Sn atom, as our fit to measured intermetallics also finds, with a wide scatter. That changes its energy above the hull only where elemental Sn is a competing phase."], "caution": "Some of these results are doubtful; see the notes after them.", "structure": {"cell": {"a": 9.167}, "sites": [["Co", "12e", 0.3466, 0, 0], ["Sn", "12d", 0.25, 0, 0.5], ["Sn", "16f", 0.1627, 0.1627, 0.1627]], "relaxed_in": "r²SCAN", "starting_structure": "a calculated one from the Alexandria database"}, "values": {"sites": {"Co": {"Vzz_1e21_V_per_m2": -0.56, "asymmetry": 0.0, "Vzz_axis": "along ⟨100⟩ (towards a neighbouring Co)", "isotope": "59Co", "quadrupole_coupling_size_MHz": 5.7, "highest_NQR_line_MHz": 1.22}, "Sn1": {"Vzz_1e21_V_per_m2": -14.4, "asymmetry": 0.0}, "Sn2": {"Vzz_1e21_V_per_m2": 1.18, "asymmetry": 0.0}}}, "ground_state": {"method": "r²SCAN", "program": "dft", "energy_above_hull_meV_per_atom": 123, "magnetic_order": "none"}, "notes_on_the_results": {"notes": ["Among the atoms of Co, Vzz lies along 3 different directions.", "By Löwdin's projections, Co's d orbitals hold 8.08 electrons, and dxy + dx²−y² − (dxz + dyz)/2 − dz² is −0.03, with z along the axis of Vzz. These counts move charge from anions to cations, so they compare only between sites with like neighbours, and to about 0.03 electron. A positive imbalance makes Vzz more positive, but uneven p orbitals, which aren't counted, often outweigh it.", "At Sn1 and Sn2, a coarser mesh of k-points may change the gradient by up to a quarter, or by 0.04 × 10²¹ V/m² where it is small."]}, "run_times": {"this_property": ["r²SCAN single point with electric field gradients (20 atoms, 8×8×8 k-mesh): 12 s on 16 vCPUs (AMD EPYC).", "r²SCAN single point with electric field gradients (20 atoms, 7×7×7 k-mesh): 27 s on 4 vCPUs (AMD EPYC).", "r²SCAN single point (20 atoms, 7×7×7 k-mesh): 41 s on 4 vCPUs (AMD EPYC).", "Together these used 7.7 vCPU-minutes."]}}